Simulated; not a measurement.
{"formula": "Nb3GaC2", "space_group": "P6_3/mmc", "property": "relaxed structure and formation energy", "method": {"name": "r²SCAN", "program": "dft", "known_error": "On alloys and other crystals with few anions or none in our tests, it missed measured formation enthalpies by 0.05 eV per atom and volumes by 1.5% on average. Its competing phases and elements may have used any of our builds. Put on one zero, their energies agreed within 0.13 meV per atom in nine of ten, but about one magnetic run in fifty ended in another state."}, "notes": ["A learned potential took the relaxation's first steps, and DFT finished it. No distortion of lower symmetry was looked for, except any that an order of spins or orbitals brings, so the crystal may be unstable against one.", "In our tests the cohesive energies of 22 transition metals missed by 0.4 eV per atom on average, and a compound carries its elements' errors in proportion.", "The states at the Fermi level are averaged over about 0.1 eV.", "A label such as Nb1 counts that element's sites, in the structure's order.", "The formation energy is relative to bcc Nb, α-Ga and graphite.", "Our list of phases has no other structure of this formula, so none was compared."], "structure": {"cell": {"a": 3.122, "c": 18.967}, "sites": [["Nb", "2a", 0, 0, 0], ["Nb", "4f", "1/3", "2/3", 0.1348], ["Ga", "2b", 0, 0, 0.25], ["C", "4f", "1/3", "2/3", 0.5696]], "relaxed_in": "r²SCAN", "before_relaxation": {"source": "a calculated one from the Open Quantum Materials Database", "space_group": "P6_3/mmc", "cell": {"a": 3.139, "c": 19.057}, "sites": [["Nb", "2a", 0, 0, 0], ["Nb", "4f", "1/3", "2/3", 0.1344], ["Ga", "2b", 0, 0, 0.25], ["C", "4f", "1/3", "2/3", 0.5698]]}}, "values": {"formation_energy_eV_per_atom": -0.642, "energy_above_hull_meV_per_atom": 0, "cohesive_energy_eV_per_atom": 6.87, "band_gap_eV": 0.0, "states_at_fermi_level_per_eV_per_atom": 0.26, "unenhanced_sommerfeld_coefficient_mJ_per_K2_per_mol_of_atoms": 0.61, "density_g_per_cm3": 7.73, "volume_Å3_per_atom": 13.34, "magnetic_order": "none", "dimensions_of_bonding": 3, "is_polar": false, "nearest_neighbours_Å": {"Nb–C": 2.19, "Nb–Ga": 2.83}, "neighbours": {"Nb1": "6 C at 2.23 Å and 12 Nb (6 at 3.12 and 6 at 3.13 Å) [NbC₆ octahedron]", "Nb2": "3 C at 2.19 Å, 3 Ga at 2.83 Å and 9 Nb (6 at 3.12 and 3 at 3.13 Å)", "Ga": "6 Nb at 2.83 Å and 6 Ga at 3.12 Å [anticuboctahedron]", "C": "6 Nb (3 at 2.19 and 3 at 2.23 Å) [CNb₆ octahedron]"}, "lowest_mixture_of_other_formulas": [{"formula": "Nb4GaC3", "space_group": "P6_3/mmc", "share_of_atoms": 0.667, "formation_energy_eV_per_atom": -0.659, "structure_is_by_analogy": true}, {"formula": "Nb2GaC", "space_group": "P6_3/mmc", "share_of_atoms": 0.333, "formation_energy_eV_per_atom": -0.604, "structure_is_from": "the Materials Project"}], "energy_above_that_mixture_meV_per_atom": -1}, "notes_on_the_results": {"notes": ["The hull is built from a list of measured and predicted phases of these elements, in the same method. Most of those were relaxed by a learned potential and then loosely by DFT, which in a few left the potential's cell as it was. Where a further search of such a phase's structure and magnetic order ended lower and lowers the hull, that result counts.", "The relaxed crystal is itself among the listed phases, one built by analogy with a form of Nb₃AlC₂.", "No lower state came from starting with parallel spins.", "It has no gap, as the valence and conduction bands overlap, by at least 0.64 eV."]}, "run_times": {"relaxation_and_ground_state": ["The learned potential PET-MAD, first guess at the structure, which DFT may not use (12 atoms): 13 s on 4 vCPUs (AMD EPYC).", "r²SCAN single point, 5 runs (12 atoms): from 7 s (242 k-points, light settings) to 13 s (242 k-points, spin-polarised, light settings) on 4 vCPUs (AMD EPYC), summing to 52 s.", "r²SCAN relaxation, 2 runs (12 atoms, 5 steps): 9 s (288 k-points) and 12 s (768 k-points) on 16 vCPUs (AMD EPYC).", "r²SCAN single point with band energies, 2 runs (12 atoms, 507 k-points): 8 s (bands at 153 k-points) and 15 s (bands at 446 k-points) on 16 vCPUs (AMD EPYC).", "r²SCAN single point with band energies, 2 runs (12 atoms, 507 k-points): 7 s (bands at 29 k-points) and 8 s (bands at 30 k-points) on 4 vCPUs (AMD EPYC).", "Together these used 17 vCPU-minutes."]}}